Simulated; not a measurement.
{"formula": "C12H13N3O5", "space_group": "P-1", "property": "orbital make-up of the electronic states", "method": {"name": "r²SCAN+rVV10, with Löwdin's projections of the states", "program": "our DFT code", "known_error": "In our tests on 61 crystals, our DFT code and VASP agreed within 0.05 eV on a centre and 1 point on a share nine times in ten, but another choice of orbitals often changes a share by 10 to 60% of itself, and typically moves a centre by 0.1 eV, or by 0.3 for an early metal's d and 0.7 for a metal's p."}, "notes": ["Our DFT code projects the states on free atoms' orbitals, made orthogonal by Löwdin's method, and our own script averages over energy, so counts and shares are approximate.", "A shell's centre is the mean energy of the middle 80% of its filled states, over all its element's atoms, and its marks are the means around their 10% and 90% points. Its count includes its share of the bonds, so a formally empty shell has one too.", "What a shell has below the lowest energy that is counted, as in the 2s bands of N, O and F, is left out, so its count can be short.", "Energies are from the valence-band top, and states are counted down to −12 eV. A shell may have gaps between its marks, so its centre is a mean and needn't be a level. Weight in a distant band can pull a mark far out, and the centre too.", "The shares of the highest filled and the lowest empty state are means over any states that are degenerate with them. Those within 0.3 eV can differ, since a flatter band nearby can outweigh that state.", "The rest of the states lies in shells that aren't named, such as most elements' outer s, or in no orbital, as between the atoms.", "The remaining notes are on the crystal's structure and ground state.", "In a crystal of molecules, the gap in r²SCAN+rVV10 was typically 35 to 45% narrower than by G₀W₀ in our tests."], "values": {"filled_shells": {"C 2p": {"electrons_per_atom": 2.8, "centre_eV": -4.63, "lower_mark_eV": -9.0, "upper_mark_eV": -0.9}, "H 1s": {"electrons_per_atom": 0.6, "centre_eV": -5.53, "lower_mark_eV": -9.8, "upper_mark_eV": -2.7}, "O 2p": {"electrons_per_atom": 4.6, "centre_eV": -3.49, "lower_mark_eV": -8.4, "upper_mark_eV": -0.8}, "N 2p": {"electrons_per_atom": 2.8, "centre_eV": -6.7, "lower_mark_eV": -9.9, "upper_mark_eV": -1.4}}, "shares_within_0.3_eV_of_the_valence_band_top_percent": {"C 2p": 65, "O 2p": 24, "N 2p": 7, "H 1s": 2, "the rest": 1}, "shares_within_0.3_eV_of_the_conduction_band_bottom_percent": {"C 2p": 74, "O 2p": 17, "N 2p": 4, "H 1s": 1, "the rest": 4}, "shares_of_the_highest_filled_state_percent": {"C 2p": 81, "N 2p": 10, "O 2p": 6, "H 1s": 2, "the rest": 1}, "shares_of_the_lowest_empty_state_percent": {"C 2p": 76, "O 2p": 15, "N 2p": 2, "H 1s": 2, "the rest": 5}}, "structure": {"cell": {"a": 7.342, "b": 8.529, "c": 10.464, "alpha": 72.35, "beta": 69.73, "gamma": 75.59}, "sites": [["C", "2i", 0.0072, 0.237, 0.1564], ["C", "2i", 0.0306, 0.2618, 0.5025], ["C", "2i", 0.0365, 0.3082, 0.3602], ["C", "2i", 0.0758, 0.7463, 0.705], ["C", "2i", 0.0927, 0.841, 0.3718], ["C", "2i", 0.0919, 0.8221, 0.9053], ["C", "2i", 0.1825, 0.411, 0.2916], ["C", "2i", 0.2513, 0.5014, 0.1433], ["C", "2i", 0.2625, 0.7917, 0.63], ["C", "2i", 0.2761, 0.8683, 0.8301], ["C", "2i", 0.3603, 0.8537, 0.6913], ["C", "2i", 0.3755, 0.9291, 0.9019], ["H", "2i", 0.0255, 0.8834, 0.2867], ["H", "2i", 0.025, 0.8347, 1.0122], ["H", "2i", 0.1159, 0.949, 0.3956], ["H", "2i", 0.1334, 0.5315, 0.095], ["H", "2i", 0.1528, 0.2655, 0.0962], ["H", "2i", 0.1979, 0.3227, 0.6074], ["H", "2i", 0.2383, 0.7699, 0.3345], ["H", "2i", 0.3, 0.6156, 0.135], ["H", "2i", 0.3333, 0.7751, 0.5243], ["H", "2i", 0.3748, 0.4249, 0.0839], ["H", "2i", 0.3693, 0.4843, 0.3764], ["H", "2i", 0.3992, 0.9859, 0.1146], ["H", "2i", 0.5034, 0.8898, 0.6325], ["O", "2i", 0.2005, 0.2894, 0.7699], ["O", "2i", 0.3039, 0.9302, 0.0272], ["O", "2i", 0.3853, 0.3562, 0.8618], ["O", "2i", 0.4555, 0.0215, 0.1757], ["O", "2i", 0.4535, 0.4064, 0.6349], ["N", "2i", 0.1662, 0.3315, 0.5146], ["N", "2i", 0.2561, 0.4224, 0.3885], ["N", "2i", 0.347, 0.3507, 0.7578]], "relaxed_in": "r²SCAN+rVV10", "starting_structure": "a measured one from the Crystallography Open Database"}, "ground_state": {"method": "r²SCAN+rVV10", "program": "our DFT code", "energy_above_hull_meV_per_atom": 301, "magnetic_order": "none"}, "notes_on_the_results": {"notes": ["The remaining notes are on the crystal's structure and ground state.", "Its volume ends 7% smaller than in the measured structure from which it began. The calculation leaves out thermal and zero-point expansion."]}, "run_times": {"this_property": ["Our DFT code, r²SCAN+rVV10 single point with density of states (66 atoms, 36 k-points, 336-point k-mesh for the density of states): 2.6 min on 16 vCPUs (Intel Xeon)."]}}